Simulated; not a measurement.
{"formula": "Sr4GeI4", "space_group": "C2/m", "property": "band gap", "method": {"name": "HSE06, without phonons or spin–orbit coupling, but for the values that name the coupling", "program": "dft", "known_error": "In our tests on 27 semiconductors to which it gave under 1 eV, HSE06 missed the measured gap by 0.2 eV on average."}, "notes": ["The change that spin–orbit coupling makes to the gap is from HSE06 made self-consistent with it.", "Coordinates of k are in the reciprocal axes of the conventional cell."], "structure": {"cell": {"a": 15.651, "b": 4.681, "c": 11.345, "beta": 119.62}, "sites": [["Sr", "4i", 0.1813, 0, 0.277], ["Sr", "4i", 0.417, 0, 0.0911], ["Ge", "2a", 0, 0, 0], ["I", "4i", 0.1928, 0, 0.7943], ["I", "4i", 0.3918, 0, 0.5812]], "relaxed_in": "r²SCAN+rVV10", "starting_structure": "a calculated one from the Alexandria database"}, "values": {"band_gap_eV": 0.94, "gap_type": "indirect", "valence_top_at": "Γ", "conduction_bottom_at": "zone-boundary point k = (1, 0, 0)", "least_direct_gap_eV": 1.01, "least_direct_gap_at": "zone-boundary point k = (1, 0, 0)", "band_gap_with_spin_orbit_eV": 0.94, "least_direct_gap_with_spin_orbit_eV": 1.01}, "ground_state": {"method": "r²SCAN+rVV10", "program": "dft", "energy_above_hull_meV_per_atom": 0, "band_gap_eV": 0.64, "band_gap_with_spin_orbit_eV": 0.63, "magnetic_order": "none"}, "run_times": {"this_property": ["HSE06 single point with band energies (9 atoms, 54 k-points, bands at 5 k-points): 27 s on 32 vCPUs (Intel Xeon).", "HSE06 single point (9 atoms, 16 k-points): 12 s on 16 vCPUs (Intel Xeon).", "HSE06+SOC single point (9 atoms, 16 k-points): 1.8 min on 16 vCPUs (Intel Xeon).", "Together these used 46 vCPU-minutes."]}}